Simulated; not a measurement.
{"formula": "CaCo3V4O12", "space_group": "P1", "property": "Bader charges", "method": {"name": "r²SCAN+U (U = 2.3 eV on Co and 1 eV on V), with Bader's analysis of the density", "program": "our DFT code", "known_error": "In our tests on over 100 crystals, our DFT code's and VASP's mean charges of an element differed by 0.01 e in the median, and by about 0.3 e at most, in perchlorates, where our DFT code's match a calculation with all the electrons."}, "notes": ["Sites are numbered by element in the order of the structure's list, and are given only where an element's atoms differ by 0.05 e or more.", "A Bader charge is not an oxidation state: in a salt it's usually smaller, and in an alloy it also counts how the atoms share the space.", "Our own script averages the atoms' charges, and gives any maximum of the density on a bond between two like atoms of a non-metal or metalloid to those atoms.", "The remaining notes are on the crystal's structure and ground state.", "In our tests on oxides, the gap in r²SCAN with a U missed measured ones by 0.5 eV on average, and was about as often too wide as too narrow.", "r²SCAN+U can choose the wrong magnetic order, or give one to a crystal that really has none.", "With a U, an order of the d orbitals can distort a crystal far more than it really does."], "caution": "The crystal's structure or ground state is in some doubt; see the notes after the results.", "values": {"mean_charges_e": {"Ca": 1.61, "Co": 1.42, "V": 2.21, "O": -1.22}, "charges_of_unlike_sites_e": {"O1": -1.2, "O2": -1.26, "O3": -1.24, "O4": -1.24, "O5": -1.21, "O6": -1.24, "O7": -1.23, "O8": -1.25, "O9": -1.19, "O10": -1.2, "O11": -1.22, "O12": -1.23}, "mean_basin_volumes_Å3": {"Ca": 10.9, "Co": 9.5, "V": 6.7, "O": 11.0}}, "structure": {"cell": {"a": 6.353, "b": 6.369, "c": 6.372, "alpha": 109.49, "beta": 109.49, "gamma": 109.25}, "sites": [["Ca", "1a", 0, 0, 0], ["Co", "1a", 0.4522, 0.5022, 0.9561], ["Co", "1a", 0.4961, 0.9592, 0.4531], ["Co", "1a", 0.9979, 0.4905, 0.4939], ["V", "1a", 0.4949, 0.0033, 0.9861], ["V", "1a", 0.5013, 0.4999, 0.491], ["V", "1a", 0.9801, 0.4861, 0.9834], ["V", "1a", 0.9968, 0.9899, 0.4912], ["O", "1a", 0.1049, 0.8163, 0.3046], ["O", "1a", 0.1885, 0.6851, 0.8757], ["O", "1a", 0.2047, 0.3054, 0.4995], ["O", "1a", 0.295, 0.4993, 0.1893], ["O", "1a", 0.297, 0.1155, 0.8239], ["O", "1a", 0.4763, 0.1795, 0.2919], ["O", "1a", 0.5165, 0.8148, 0.6978], ["O", "1a", 0.6909, 0.8859, 0.1879], ["O", "1a", 0.7114, 0.5189, 0.8253], ["O", "1a", 0.8069, 0.6908, 0.5175], ["O", "1a", 0.8219, 0.2909, 0.1147], ["O", "1a", 0.8874, 0.1764, 0.6919]], "relaxed_in": "r²SCAN+U (U = 2.3 eV on Co and 1 eV on V)", "starting_structure": "a measured one from the Crystallography Open Database"}, "ground_state": {"method": "r²SCAN+U", "program": "our DFT code", "energy_above_hull_meV_per_atom": 57, "magnetic_order": "antiferromagnetic", "kind_of_order_is_decided_in_this_method": false}, "notes_on_the_results": {"notes": ["The remaining notes are on the crystal's structure and ground state.", "The crystal's relaxation began in space group Im-3 with 20 atoms in the primitive cell, and didn't keep that symmetry.", "The magnetic order is undecided, since the lowest states are too close to rank with confidence.", "The pattern of the opposed spins is in doubt, since the order that was lowest in rougher runs seems to lack a change of structure by which the ground state gained. The gap depends on the order: in r²SCAN+U and on the same k-points, another state, with a net moment of 7.0 μB per formula unit, has a gap that is 0.25 eV narrower."]}, "run_times": {"this_property": ["Our DFT code, r²SCAN+U single point with Bader charges (40 atoms, 108 k-points, spin-polarised): 5.2 min on 16 vCPUs (AMD EPYC)."]}}